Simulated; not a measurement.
{"step": "MoN(CO)3* → MoN(CO)2* + CO*", "face": "β-Mo₂N(001)", "about": "Part of a network of reactions for the thermal atomic layer deposition of Mo2N on itself. The slab was cut from the crystal at rev-vdW-DF2's lattice (a = 4.244, c = 7.987 Å), and is 10.3 Å thick, with its lowest 67% of atoms held and Mo and N outermost. In rev-vdW-DF2 it had the lowest surface energy of 12 endings with the film's own formula, of 8 low-index faces that aren't polar, each in its smallest cell. In rev-vdW-DF2's tests of this slab with Cl, CO and an adatom, a finer k-mesh than the energies' moved an energy of adsorption by up to 0.03 eV (1.3%), a wider cell (where the site was the same) by 0.01 eV (0.4%), and more held layers by 0.01 eV (0.6%), where the percentages are of those energies' mean size. In rev-vdW-DF2 3.5% of the bulk crystal's phonon modes are imaginary, down to 125i cm⁻¹, so it may distort, though this slab didn't. By that functional's static energies this ending would take up more N wherever the film is stable, so a lone fragment here binds to a face that would probably be partly covered. Vibrations are taken on a rigid slab, so by the reduced mass the stretch of a bond to one of its N, other than H's, can be a quarter or more too low. The film is taken to be this form of the crystal, though it may grow in another, or be amorphous.", "method": "Plane-wave PAW DFT in our DFT code. rev-vdW-DF2 made the structures and vibrations, from starts that learned potentials proposed, and r²SCAN+rVV10, optB88-vdW and RPBE are single points on those structures. optB88-vdW is close kin to rev-vdW-DF2, so their agreement shows little, and RPBE has no dispersion, so it binds large fragments too weakly. A star marks what is adsorbed. Each fragment is alone in its cell on a clean face, where a film that grows is crowded and rough. Energies are electronic, with no zero-point energy unless they say so. The slab is Mo72N36, with its lowest 72 atoms held, in a cell of 1.08 nm² by 27.5 Å, with a dipole correction. Its k-mesh is 2×2 shifted for structures and 3×3 shifted for energies, which are extrapolated from a Gaussian smearing of 0.2 eV. Each energy had a search for lower electronic states. rev-vdW-DF2's also tested for a magnet, and the other methods have spin only where it found one. Wavenumbers are with the slab held still, so by the reduced mass the stretch of a bond to one of its atoms is too low, by up to about half where that atom is much the lighter. Reactants and products are each at their lowest found, and apart, from runs that aren't among those timed here. Atoms count as bonded within 1.22 times the sum of their covalent radii plus 0.1 Å, and hollows of different stacking aren't told apart.", "search": "The learned potential PET-MAD began 18 scans and 40 guesses with the bonds half made, and refined the lowest, which it also tried at 24 other places. Another learned potential climbed from 32 copies of the lowest tops. DFT tried 4 of the lowest paths, and a lower one may exist. Moves between sites and conformers are taken to be faster than the step. One calculator jumped between all these structures, which is the likely cause of any warning on its trajectory's energy.", "known_errors": ["Against 15 barriers of small molecules on Ru, Rh, Ir and NiAl, derived from measurements (three are those of functionals that match molecular beams, one of them RPBE), the mean absolute error was 0.41 eV (46% of the mean size) in rev-vdW-DF2, 0.50 (55%) in r²SCAN+rVV10, 0.35 (39%) in optB88-vdW and 0.16 (18%) in RPBE. On average rev-vdW-DF2 put the 7 from the gas 0.56 eV (77%) too low, the 5 splittings on the surface 0.29 eV (31%) too low and the 3 recombinations 0.28 eV (22%) too high. In rev-vdW-DF2, 29 differences between them of over 0.2 eV (0.87 on average) were 58% off, and 86% had the right sign. So rev-vdW-DF2 missed our pass mark (0.2 eV and 25%, with differences under 50% off and 85% right in sign). RPBE met it. Trends between faces are barely tested. No measured case had a halogen, a precursor or a large ligand, or was on Mo or a silicide.", "In all 26 whole reactions that were checked against tabulated enthalpies (of metal halides, carbonyls and RuO₄), all four methods put the way from the gaseous precursor to the film too far uphill, by a mean 1.6 to 1.9 eV a molecule (47% to 57% of the mean size). Their spread doesn't show this error, and how it's shared among the steps is unknown.", "A random 162 steps were searched again on PET-MAD alone, about three times as hard and from another seed. In rev-vdW-DF2 its top was over 0.1 eV lower (about 14% of a typical barrier) in 24, and that much higher in 11. Only 10 of the lower ones were converged saddles that lead to the products, and those were at most 0.5 eV lower.", "As a test of the program alone, VASP made r²SCAN+rVV10 single points on the same structures for 1099 steps of smaller fragments without spin. Its barriers differed from our DFT code's by a mean 0.004 eV (0.6% of their mean size), and by at most 0.03."], "outcome": "On the lowest proposed path DFT found no saddle, and its products relaxed straight back to the reactants. The path may rise further, so the barrier is a lower bound for it. The top is no stationary point: DFT relaxed it with its reacting coordinates held where PET-MAD's path was highest, and with springs on any other bond within the adsorbate that was about to part.", "top_above_the_reactants_eV": {"rev-vdW-DF2": 0.39, "r²SCAN+rVV10": 0.47, "optB88-vdW": 0.47, "RPBE": 0.47, "range": "0.08 eV, 18% of their mean size (0.08 eV without RPBE)"}, "reaction_energy_eV": {"rev-vdW-DF2": -0.39, "r²SCAN+rVV10": -0.51, "optB88-vdW": -0.32, "RPBE": -0.36, "range": "0.19 eV, 48% of their mean size (0.19 eV without RPBE)", "signs": "agree"}, "rates": {"about": "By transition-state theory, at kT/h over the highest in free energy of the top and the two sides, with no tunnelling, diffusion or count of equivalent paths. Where two fragments meet, a constant is per site, and is to be multiplied by both coverages. The adsorbate's atoms vibrate harmonically on a rigid slab, with imaginary modes and those under 50 cm⁻¹ raised to that, which understates the entropy of what is loosely bound.", "°C": [200, 300, 400], "forward": {"rev-vdW-DF2_zero_point_change_to_the_top_eV": -0.02, "rev-vdW-DF2_prefactor_over_the_top_at_300_°C_per_s": "3.8e+12", "log10_rate_constant_per_s": {"rev-vdW-DF2": [8.6, 9.3, 9.8], "r²SCAN+rVV10": [7.8, 8.7, 9.3], "optB88-vdW": [7.8, 8.6, 9.3], "RPBE": [7.8, 8.7, 9.3], "range": [0.8, 0.7, 0.5], "range_without_RPBE": [0.8, 0.7, 0.5]}}, "backward": {"rev-vdW-DF2_zero_point_change_to_the_top_eV": -0.02, "rev-vdW-DF2_prefactor_over_the_top_at_300_°C_per_s": "6.9e+12", "log10_rate_constant_per_s": {"rev-vdW-DF2": [4.7, 6.1, 7.2], "r²SCAN+rVV10": [2.6, 4.4, 5.7], "optB88-vdW": [4.6, 6.1, 7.1], "RPBE": [4.2, 5.8, 6.8], "range": [2.1, 1.7, 1.5], "range_without_RPBE": [2.1, 1.7, 1.5]}}}, "in_rev-vdW-DF2": {"apart": {"MoN(CO)3*": "Mo to 4 Mo and 1 N; C to 2 Mo (×2); O to 2 Mo (×2); N to 1 Mo", "MoN(CO)2*": "Mo to 4 Mo and 1 N; C to 1 Mo (×2); O to 1 Mo; N to 2 Mo", "CO*": "C to 4 Mo; O to 1 Mo"}, "along_the_path": {"before": {"eV_against_the_top_on_the_structures_mesh": -0.4, "parting_Mo1–C6_Å": 2.11, "bonded": "Mo to 4 Mo and 1 N; C to 2 Mo (×2); O to 2 Mo (×2); N to 1 Mo"}, "top": {"eV_against_the_top_on_the_structures_mesh": 0.0, "parting_Mo1–C6_Å": 2.67, "bonded": "Mo to 4 Mo and 1 N; C to 2 Mo; O to 2 Mo (×2); C to 3 Mo; N to 2 Mo"}}, "at_the_top": {"bonds_to_the_slab_Å": {"Mo1–N(s)": [2.21], "Mo1–Mo(s)": [2.68, 2.8, 3.14, 3.19], "C2–Mo(s)": [2.18, 2.23], "O3–Mo(s)": [2.2, 2.28], "C6–Mo(s)": [2.07, 2.15, 2.64], "O7–Mo(s)": [2.2, 2.33], "N8–Mo(s)": [1.97, 2.2]}, "own_bonds_Å": {"Mo1–C2": 2.05, "C2–O3": 1.34, "Mo1–C4": 2.02, "C4–O5": 1.16, "Mo1–C6": 2.67, "C6–O7": 1.34, "Mo1–N8": 1.92}, "bader_charge_e": -2.53, "bader_charges_e": {"Mo1": 1.34, "C2": -0.11, "O3": -1.1, "C4": 0.76, "O5": -1.08, "C6": -0.12, "O7": -1.1, "N8": -1.14}, "work_function_eV": {"clean": 4.15, "with_it": 4.94}, "d_band_centre_of_the_bonded_atoms_when_clean_eV": -0.3, "largest_move_of_a_slab_atom_Å": 0.42, "wavenumbers_cm-1": "35 43 100 128 157 196 233 251 268 302 327 389 397 405 419 421 447 472 481 510 574 1071 1081 1949", "structure_Å": "Mo1 0.00 0.00 1.75; C2 -0.08 -1.94 1.07; O3 0.00 -3.25 1.32; C4 0.15 -0.56 3.68; O5 0.27 -0.95 4.77; C6 -2.51 0.46 0.94; O7 -3.77 0.47 1.37; N8 1.78 0.54 1.27; Mo(s) -1.59 1.83 -0.32; Mo(s) 1.46 -1.01 -0.26; N(s) -0.06 0.46 -0.42; Mo(s) -1.65 -1.14 -0.21; Mo(s) 1.63 1.89 -0.16; Mo(s) -1.45 -4.02 -0.26; Mo(s) 1.38 -3.96 -0.24; Mo(s) -4.46 1.80 -0.25; Mo(s) -4.50 -0.98 -0.30"}}, "run_times": ["a search for a fragment's poses with the learned potential PET-MAD (116 atoms): 1,933 s on 16 vCPUs (Intel Xeon).", "a search for a step's saddles with the learned potential PET-MAD (116 atoms): 2,367 s on 16 vCPUs (Intel Xeon).", "rev-vdW-DF2 search for a saddle and its ends in our DFT code, with the learned potential PET-MAD choosing the steps, 2 runs (116 atoms): 326 to 2,066 s each on 16 vCPUs (AMD EPYC).", "rev-vdW-DF2 relaxation of a slab in our DFT code (108 atoms): 56 s on 16 vCPUs (AMD EPYC).", "rev-vdW-DF2 single point on a slab in our DFT code, with a search for lower electronic states, 3 runs (108 to 116 atoms): 31 to 1,487 s each on 16 vCPUs (AMD EPYC, Intel Xeon).", "r²SCAN+rVV10 single point on a slab in our DFT code, with a search for lower electronic states, 2 runs (108 to 116 atoms): 227 to 376 s each on 16 vCPUs (AMD EPYC).", "optB88-vdW single point on a slab in our DFT code, with a search for lower electronic states, 2 runs (108 to 116 atoms): 95 to 240 s each on 16 vCPUs (Intel Xeon).", "RPBE single point on a slab in our DFT code, with a search for lower electronic states, 2 runs (108 to 116 atoms): 96 to 122 s each on 16 vCPUs (Intel Xeon).", "searches for saddles and their ends with a learned potential, and not DFT (116 atoms): 32 s on one shared H100.", "rev-vdW-DF2 force constants of an adsorbate by finite differences in our DFT code, 2 runs (116 atoms): 478 to 485 s each on 16 vCPUs (AMD EPYC)."]}